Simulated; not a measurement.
{"formula": "PtO2", "space_group": "P6_3mc", "property": "point defect", "of": {"defect": "interstitial Cu"}, "method": {"name": "r²SCAN+rVV10 supercell at one k-point, searched from several starting structures in PBEsol, corrected for its size, and set against HSE06's band edges", "program": "VASP 6.6.1, with our DFT code for the band edges and the permittivity, and pydefect 0.10.1 for the correction", "known_error": "Twenty-nine levels of Ti to Cu, nearly all in tetrahedral semiconductors, were 0.2 eV from measured ones on average, but both in gaps of over 3.5 eV were 0.8 too high; formation energies were 0.5 eV off for Schottky and Frenkel pairs, nearly all in halides, and a like calculation of neutral oxygen vacancies was 0.8 eV off."}, "notes": ["Charges from +3 to −1 were calculated, in a supercell of 72 atoms whose images lie 10.3 Å apart. There, at one mean-value k-point, away from Γ, VASP relaxed 15 defect structures with PBEsol, and then, with r²SCAN+rVV10, the best at each charge that the defect held. A relaxation stops, often at its first step in the second functional, once it is predicted to gain under 4 meV more in the first or 8 meV in the second, and that gain is counted. One that runs out of steps may have up to 50 meV left. The size correction (after Kumagai and Oba) uses a static permittivity of 3.7 to 12.9 by axis.", "Where Cu has a partly filled d or f shell, its levels are less sure, since r²SCAN misplaces such a shell.", "Only its likeliest places were calculated, so a lower one may have been missed. Only the nearest neighbours are listed, so longer bonds may be left out. In such a compound of Pt, HSE06's gap may be too wide as well as too narrow, and the levels' depths err with it. The edges' error also passes into the formation energies of charged states, and of those with a shallow or localised carrier.", "The remaining notes are on the crystal's structure and ground state.", "In our tests on compounds of Rh, Ir, Pd, Pt or Au with oxygen or a halogen, the gap in r²SCAN+rVV10 was typically 30 to 50% narrower than HSE06's, which may itself be too wide."], "values": {"host_band_gap_eV": 3.04, "stable_charges": [1, 0], "further_charges_may_be_stable": true, "transition_levels": [{"charges": "+1/0", "above_valence_band_eV": 2.4, "below_conduction_band_eV": 0.64, "kind": "electron localised at the defect"}], "formation_energy_with_fermi_level_at_valence_band_top_eV": {"+1": 1.34, "0": 3.75}, "formation_energy_with_fermi_level_in_mid_gap_eV": 2.87, "growth_for_these_energies": {"chemical_potentials_from_elements_at_0_K_eV": {"Cu": -1.49}, "in_equilibrium_with": ["solid Pt₃O₄ from the Materials Project", "solid CuPt₃O₆ from OQMD"]}, "unpaired_electrons": {"+1": 0, "0": 1}, "capture_of_a_carrier": {"charge_before": 0, "captures": "hole", "zero_phonon_line_eV": 2.4, "relaxation_energy_eV": 0.65, "mean_phonon_energy_meV": 43, "huang_rhys_factor": 15.2, "classical_barrier_to_nonradiative_capture_eV": 1.18, "emission_peak_if_radiative_eV": 1.75, "emission_width_at_300_K_eV": 0.48}}, "structure": {"cell": {"a": 3.118, "c": 8.246}, "sites": [["Pt", "2b", "1/3", "2/3", 0], ["O", "2a", 0, 0, 0.1133], ["O", "2b", "1/3", "2/3", 0.387]], "relaxed_in": "r²SCAN+rVV10", "starting_structure": "a calculated one from the Materials Project"}, "ground_state": {"method": "r²SCAN+rVV10", "program": "our DFT code", "energy_above_hull_meV_per_atom": 73, "magnetic_order": "none"}, "notes_on_the_results": {"notes": ["Aligned by the mean electrostatic potential, HSE06's valence-band top lies 0.93 eV below r²SCAN+rVV10's, and its conduction-band bottom 0.52 eV above r²SCAN+rVV10's, whose gap is 1.60 eV with the supercell's settings. These values leave out spin–orbit coupling, which widens the ground state's gap by 0.02 eV. Unless it is said below, a deep level stays put while those edges move, so its depth changes by that edge's shift.", "At the level (+1/0) the electron is localised on a single Pt (one with 6 O neighbours). Its energy is taken from the orbital that it fills, in the distorted cell with that orbital empty, since r²SCAN would spread it out, and moves with the conduction-band bottom from r²SCAN to HSE06. It isn't known whether the defect can turn negative, since no starting structure put a second electron into the first one's distortion.", "At a charge of +1, it has 6 O at 2.09 to 2.20 Å and 1 Pt at 2.44 Å. At a charge of 0 the defect has the localised electron. 47% of its orbital is on one Pt, with 30% in all on two O nearby. The Pt's 6 bonds to O, of 2.03 to 2.05 Å, lengthen by between 0.00 and 0.25 Å.", "By these energies the crystal can't form from O₂ at 1000 K and 1 bar (−1.10 eV for O), so the growth that needs the least of that gas is taken, whether or not it is the best. From its element at 0 K, whatever else that would form, it costs 1.49 eV less.", "At a charge of 0 the defect can capture a hole from the valence-band top, which frees 2.40 eV. The atoms then move, by 2.8 amu^½ Å in mass-weighted distance, and give 0.65 eV to phonons, so the emission peaks at 1.75 eV. Of that relaxation, 0.09 eV is the correction for the cell's size, mostly for the ions' polarisation beyond it. The motion and its forces are only those within the cell. By the forces that set off that motion, the phonons' mean energy is 43 meV, and so the Huang–Rhys factor is 15. That makes the band 0.39 eV wide at half its height in the cold, and 0.48 eV at 300 K. The two states' parabolas cross 1.2 eV up, which is the classical barrier to capture without light. Any error in HSE06's gap passes into these energies. Stiff modes rule the phonons' mean energy, so the Huang–Rhys factor is a lower bound. This isn't the light of a transition within Cu's own d or f shells, which wasn't calculated. In our tests in GaN, this method's emission peaks were 0.15 to 0.9 eV too low.", "The remaining notes are on the crystal's structure and ground state.", "The crystal lies 73 meV per atom above another structure of this formula, a measured one (COD 1530633) in space group Pnnm."]}, "run_times": {"this_property": ["Our DFT code, r²SCAN single point, 2 runs (6 atoms): 5 s (192 k-points) and 7 s (720 k-points) on 4 vCPUs (AMD EPYC).", "Our DFT code, r²SCAN single point with band energies, 3 runs (6 atoms, 192 k-points): from 6 s (bands at 30 k-points) to 8 s (bands at 89 k-points) on 4 vCPUs (AMD EPYC), summing to 20 s.", "Our DFT code, HSE06 single point with band energies (6 atoms, 192 k-points, bands at 5 k-points): 35 s on 16 vCPUs (Intel Xeon).", "Our DFT code, r²SCAN single point with band energies (6 atoms, 324 k-points, bands at 4 k-points): 9 s on 4 vCPUs (Intel Xeon).", "Our DFT code, r²SCAN DFPT Γ-point phonons, permittivity and Born charges with their ground state (6 atoms, 324 k-points, further k-points of its own for the field's response): 71 s on 4 vCPUs (Intel Xeon).", "pydefect, finite-size charge corrections, 23 runs: 2 to 3 s each on 4 vCPUs (AMD EPYC), summing to 56 s.", "Its runs, timed or not, include those on the perfect crystal, and any on an element, but not those behind its hull of competing phases."]}}